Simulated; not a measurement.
{"formula": "Cu2ZnSi0.625Ge0.375S4", "space_group": "Pmn2_1", "property": "random alloy", "of": {"alloy": "Cu2ZnSi1-xGexS4", "x": 0.375}, "method": {"name": "r²SCAN on a special quasirandom cell of 128 atoms, at 0 K and without the entropy of mixing; the gap is HSE06's without spin–orbit coupling, self-consistent on one k-point, plus what a dense mesh adds in the end members, and with degenerate band edges averaged", "program": "The DFT code, and icet 4.0 for the arrangement", "known_error": "In our tests on 80 compounds of Cu or Ag, HSE06 missed the measured gap by 0.35 eV on average, and was usually too narrow; in 15 alloys, mostly of tetrahedral semiconductors, its bowing was 0.2 eV off on average."}, "notes": ["A point with no name holds a band edge of an end member, and in the alloy may lie on a valley's slope.", "In our tests two codes' mixing energies differed by up to 1.3 meV per atom, which here would be 0.04 eV in the interaction parameter.", "The distances are means over each shared site's 4 nearest atoms.", "Coordinates of k are in the reciprocal axes of the conventional cell."], "structure": {"cell": {"a": 7.353, "b": 6.435, "c": 6.137}, "sites": [["Cu", "4b", 0.2486, 0.1711, 0], ["Zn", "2a", 0, 0.3465, 0.4911], [{"Si": 0.625, "Ge": 0.375}, "2a", 0, 0.6688, 0.9905], ["S", "2a", 0, 0.3497, 0.8731], ["S", "2a", 0, 0.6796, 0.3465], ["S", "4b", 0.2396, 0.8353, 0.8701]], "relaxed_in": "r²SCAN", "starting_structure": "one between the relaxed Cu2ZnSiS4 and Cu2ZnGeS4, both begun in the structure of Cu2ZnSiS4, which is a measured one from the Crystallography Open Database"}, "values": {"band_gap_eV": 2.19, "band_gap_with_spin_orbit_eV": 2.19, "gap_type": "direct", "valence_top_at": "Γ", "conduction_bottom_at": "Γ", "gaps_to_the_conduction_edge_at_other_points_eV": {"near k = (0, 0, 0.4)": 2.45, "near k = (0, 0.5, 0.34)": 2.5}, "bowing_at_this_x_eV": 0.63, "end_members_gaps_in_this_structure_eV": {"Cu2ZnSiS4": 2.67, "Cu2ZnGeS4": 1.78}, "mixing_energy_meV_per_atom": 0.8, "interaction_parameter_eV_per_shared_site": 0.028, "formation_energy_eV_per_atom": -0.633, "density_g_per_cm3": 4.18, "volume_Å3_per_atom": 18.15, "volume_above_vegards_law_percent": 0.0, "mean_nearest_neighbour_distances_Å": {"Si–S": 2.15, "Ge–S": 2.24}}, "ground_state": {"method": "r²SCAN", "program": "dft", "energy_above_hull_meV_per_atom": 4}, "notes_on_the_results": {"notes": ["Among measured and predicted phases the hull is of Cu2ZnSiS4 (Pc) and Cu2ZnGeS4 (I-4), and lies 3 meV per atom below the end members in this structure, from which the mixing energy is taken.", "The structure is the supercell's average, in Cu2ZnSiS4's symmetry, and the atoms lie up to 0.07 Å from its sites. A learned potential took the relaxation's first steps, and DFT finished it.", "The formation energy is relative to fcc Cu, hcp Zn, diamond Ge, diamond Si and orthorhombic S₈."]}, "run_times": {"this_property": ["r²SCAN single point, 2 runs (16 atoms): 17 s (150 k-points) and 30 s (36 k-points, spin-polarised) on 4 vCPUs (AMD EPYC).", "r²SCAN relaxation (16 atoms, 36 k-points, 4 steps): 11 s on 4 vCPUs (AMD EPYC).", "r²SCAN single point with band energies (16 atoms, 36 k-points, bands at 72 k-points): 8 s on 16 vCPUs (AMD EPYC).", "r²SCAN single point with band energies (16 atoms, 36 k-points, bands at 4 k-points): 16 s on 4 vCPUs (AMD EPYC).", "The learned potential PET-MAD, first guess at the structure, which DFT may not use (16 atoms): 13 s on 4 vCPUs (AMD EPYC).", "r²SCAN single point, 5 runs (16 atoms): from 23 s (64 k-points) to 36 s (192 k-points) on 4 vCPUs (AMD EPYC), summing to 2.3 min.", "r²SCAN relaxation, 2 runs: 15 s (16 atoms, 72 k-points, 5 steps) and 2.3 min (128 atoms, 2×2×2 k-mesh, 4 steps) on 16 vCPUs (AMD EPYC).", "r²SCAN single point with band energies, 2 runs: 25 s (16 atoms, 96 k-points, bands at 95 k-points) and 44 s (128 atoms, 1 k-point, bands at 3 k-points) on 16 vCPUs (AMD EPYC).", "r²SCAN single point with band energies, 3 runs (16 atoms): from 9 s (8 k-points, bands at 3 k-points) to 22 s (96 k-points, bands at 4 k-points) on 4 vCPUs (AMD EPYC), summing to 41 s.", "The learned potential PET-MAD, relaxations of the shaken end members, with the choice of their supercell (128 atoms): 53 s on 4 vCPUs (AMD EPYC).", "HSE06 single point with band energies, 4 runs (16 atoms, bands at 3 k-points): from 32 s (8 k-points) to 40 s (36 k-points) on 16 vCPUs, summing to 2.5 min.", "icet and the learned potential PET-MAD, search for a special quasirandom structure, and its relaxation to start DFT from (128 atoms): 48 s on 4 vCPUs (AMD EPYC).", "r²SCAN+SOC single point with band energies, 2 runs (16 atoms, 8 k-points, bands at 3 k-points): 31 to 34 s each on 4 vCPUs (AMD EPYC).", "HSE06 single point with unfolded bands (128 atoms, 1 k-point, bands at 3 k-points): 42 min on 32 vCPUs (AMD EPYC).", "Together these used 25 vCPU-hours.", "Its runs, timed or not, include those on its pure end members."]}}